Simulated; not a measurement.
{"material": "amorphous SiO₂/largely crystalline HfO₂ with an oxide layer of 50% Be and 50% Cs", "family": "dipole layers between amorphous silica and largely crystalline hafnia", "design": {"dopant": "Cs", "codopant": "Be", "share": 50}, "added_cations_1e14_per_cm2": {"Be": 3.63, "Cs": 3.63}, "method": "Learned potentials made this structure. NEP89 quenched the two films, and PET-MAD relaxed them, and then, with every mass set to 25 u, melted the middle of the stack at 5000 K, held it at 3200 K for 4.5 ps, cooled it to 1400 K in 9 ps and then to 100 K, and relaxed it. r²SCAN at 500 eV (PAW, Γ point, dipole correction) then relaxed it for up to 12 steps, towards 0.12 eV/Å. Atoms tagged 0 stayed where the potentials put them, and those tagged 2 moved as one body. The undoped stacks' and crystalline oxides' values were calculated beforehand in the DFT code, with the same PAW files. A threshold shift is the vacuum step of a blank, which is the same stack with a layer of HfO₂, less this stack's.", "check_against_measurements": "This method missed its check: for six elements, differences between mean shifts were 0.32 V off, where 0.25 was allowed and predicting no change gives 0.44. That supports a large change's direction, and not its size. The other quantities are unchecked. No measured shift was compared for Be. No measured shift was compared for Cs.", "limits": "There is no silicon channel, gate metal or fixed charge, and the layer was put at the interface by hand. The potentials have no explicit long-range electrostatics. PET-MAD's energies favour large dipoles more than r²SCAN's do, so it probably exaggerates differences between layers. The slab's free faces can set its gap. The melt's height is fixed by an assumed volume for each oxide, which the added thickness mostly repeats.", "note": "This is one small glass. Its step scatters from glass to glass by 0.6 to 1.2 V, depending on the layer, so only the mean of many is a prediction. A state's shares are as the DFT code divides it among the atoms, and another division would give other shares.", "zero_of_the_shifts": "The blank only adds HfO₂ to HfO₂, which should shift nothing, yet its vacuum step lies 0.26 ± 0.05 V from that of the stack with no layer, for an unknown cause. So the zero of these shifts is unsure by about that much, and those from the blank were mostly more negative than the measured ones.", "threshold_shift_of_all_cells_V": {"mean": -1.373, "standard_error": 0.101, "cells": 124, "mean_from_the_stack_with_no_layer": -1.105}, "r2SCAN": {"vacuum_step_hafnia_less_silica_eV": 0.668, "slab_gap_eV": 2.918, "highest_filled_state_shares": {"O": 0.93, "Si": 0.0, "Hf": 0.03, "Cs": 0.02, "Be": 0.01}, "lowest_empty_state_shares": {"O": 0.67, "Si": 0.3, "Hf": 0.0, "Cs": 0.02, "Be": 0.0}, "threshold_shift_V": -2.256, "largest_force_left_eV_per_angstrom": 0.08, "dopants": {"Be": {"effective_coordination_number": 3.28, "oxygen_bond_angstrom": 1.588, "share_of_its_oxygens_on_Si": 0.07, "share_of_its_oxygens_on_Hf": 0.93}, "Cs": {"effective_coordination_number": 7.79, "oxygen_bond_angstrom": 3.196, "share_of_its_oxygens_on_Si": 0.38, "share_of_its_oxygens_on_Hf": 0.65}}, "Si_O_Si_bridges": 47, "oxygens_on_one_Si": 2, "O_O_bonds": 0}, "structure_from_the_learned_potentials": {"cell_angstrom": [10.5, 10.5, 29.0], "elements": "O Si O O Si O O O O O O O Si Si O O Si Si O O Si O O O O O O Si Si O Si Si O Si Si Si O Si O O O Si Si O O O O O Si Si O O Si Si O O O O O O Si O O O O Si O O O O Si O O O O Hf O O Hf O O O O O O O Hf O O O O O O Hf O O O O Hf O O O Hf Hf O O Hf Hf O O O O O O O O Hf O Hf O Hf Hf O Hf O Hf O Hf O Hf Hf O Hf O O Hf O Hf Hf O O Hf O Hf Cs Be O O O Cs O Be Cs Be Be O Cs O", "tags": "11101010001001110000010010011111101100010101111100010010000101001011001012222211221111222121212211221211112221111112122212222121211121212221121111111111111111", "positions_angstrom": [[4.928, 3.752, 10.244], [1.715, 8.093, 11.88], [10.281, 2.005, 11.026], [10.174, 3.996, 5.299], [5.947, 2.802, 11.184], [6.128, 1.006, 5.777], [2.229, 2.871, 9.909], [4.032, 7.667, 8.4], [0.287, 7.834, 7.615], [8.171, 8.088, 7.964], [7.638, 2.654, 11.427], [9.475, 1.37, 5.69], [5.433, 10.312, 6.671], [3.43, 4.007, 9.596], [9.684, 8.653, 9.971], [8.787, 0.032, 11.693], [9.619, 8.668, 8.365], [2.504, 10.096, 6.933], [2.319, 4.42, 5.678], [2.261, 8.677, 6.131], [0.765, 8.012, 6.07], [6.888, 6.905, 10.082], [1.303, 0.606, 6.56], [10.314, 9.224, 5.46], [1.536, 6.563, 12.396], [5.412, 8.695, 6.354], [7.575, 3.194, 5.601], [2.366, 5.253, 11.938], [4.483, 9.302, 12.105], [5.722, 1.429, 10.333], [6.783, 7.152, 11.692], [8.716, 1.482, 10.91], [10.341, 4.242, 9.867], [4.936, 7.294, 7.096], [5.226, 4.797, 13.235], [0.81, 3.236, 10.674], [6.409, 2.52, 7.903], [6.594, 1.3, 8.964], [6.242, 6.45, 7.543], [2.83, 5.309, 10.378], [8.523, 5.543, 8.523], [9.324, 8.99, 11.511], [10.264, 0.127, 6.344], [8.15, 1.177, 9.424], [1.329, 3.973, 12.053], [2.978, 8.783, 12.652], [6.425, 5.747, 12.516], [4.939, 0.046, 12.953], [9.132, 2.937, 6.008], [0.816, 5.0, 5.931], [6.099, 10.469, 8.154], [2.083, 8.038, 10.306], [6.217, 2.586, 6.278], [9.75, 4.507, 8.397], [5.579, 8.092, 12.214], [9.269, 3.171, 7.612], [0.504, 5.069, 7.529], [4.152, 6.164, 6.22], [0.719, 6.55, 5.367], [4.262, 9.435, 10.483], [3.755, 4.588, 6.45], [5.263, 4.793, 14.824], [2.544, 9.824, 8.525], [3.454, 4.271, 8.014], [0.294, 8.837, 12.25], [7.463, 6.754, 8.536], [5.951, 3.017, 16.941], [5.52, 3.261, 12.674], [3.888, 0.28, 6.53], [4.923, 3.544, 5.952], [3.279, 8.705, 9.418], [9.679, 10.195, 7.807], [0.085, 9.193, 18.655], [2.742, 2.451, 21.681], [0.017, 2.443, 21.876], [4.147, 7.693, 22.171], [2.775, 0.694, 23.632], [8.026, 0.695, 23.632], [0.201, 0.736, 17.444], [1.667, 10.341, 16.37], [0.01, 5.94, 21.88], [8.02, 4.194, 23.647], [1.865, 0.616, 18.894], [9.228, 7.728, 20.125], [3.384, 2.447, 17.79], [9.76, 6.273, 18.355], [9.394, 4.19, 22.171], [2.771, 4.192, 23.642], [0.336, 0.688, 23.691], [8.334, 2.804, 17.772], [2.734, 5.937, 21.684], [7.383, 5.452, 17.627], [7.984, 5.937, 21.686], [7.972, 6.06, 19.411], [7.993, 2.453, 21.686], [0.017, 9.438, 21.872], [3.528, 9.149, 18.074], [1.532, 7.324, 19.398], [1.484, 2.442, 23.263], [8.023, 7.691, 23.636], [2.457, 3.597, 15.428], [5.582, 7.697, 23.701], [5.304, 9.53, 19.245], [6.956, 1.162, 16.863], [4.134, 1.027, 15.311], [1.493, 4.58, 19.041], [4.147, 4.194, 22.171], [6.735, 2.446, 23.268], [5.263, 9.442, 21.879], [6.594, 3.99, 19.469], [6.862, 0.582, 19.326], [0.108, 4.549, 16.224], [9.096, 4.248, 19.996], [3.762, 4.133, 20.092], [4.091, 0.395, 20.084], [0.332, 7.691, 23.696], [4.098, 3.914, 16.408], [5.586, 0.694, 23.694], [9.398, 7.689, 22.168], [5.58, 4.194, 23.7], [8.584, 9.607, 19.334], [4.152, 0.696, 22.167], [2.771, 7.69, 23.638], [6.73, 5.943, 23.271], [5.268, 2.446, 21.878], [7.764, 2.428, 19.688], [5.26, 5.945, 21.885], [2.22, 9.247, 19.594], [2.741, 9.441, 21.683], [3.042, 5.891, 19.405], [10.126, 4.252, 18.081], [0.457, 2.464, 18.569], [1.483, 9.438, 23.263], [4.069, 7.793, 20.055], [7.993, 9.441, 21.684], [2.318, 2.683, 19.471], [0.329, 4.189, 23.697], [9.404, 0.69, 22.166], [6.733, 9.442, 23.265], [8.679, 0.029, 17.396], [0.19, 1.994, 15.907], [1.479, 5.938, 23.267], [6.941, 8.234, 19.076], [3.415, 0.498, 17.047], [6.04, 7.527, 16.051], [6.804, 4.028, 17.873], [8.217, 7.911, 12.077], [5.472, 10.385, 17.359], [9.303, 0.815, 20.099], [1.328, 7.252, 15.973], [3.719, 5.197, 12.79], [5.308, 0.68, 14.368], [1.79, 1.09, 13.601], [10.482, 7.505, 19.087], [0.977, 3.342, 15.803], [6.742, 0.864, 14.974], [8.351, 3.629, 14.536], [3.778, 5.523, 17.543]]}, "structure_after_r2SCAN": {"cell_angstrom": [10.5, 10.5, 29.0], "elements": "O Si O O Si O O O O O O O Si Si O O Si Si O O Si O O O O O O Si Si O Si Si O Si Si Si O Si O O O Si Si O O O O O Si Si O O Si Si O O O O O O Si O O O O Si O O O O Si O O O O Hf O O Hf O O O O O O O Hf O O O O O O Hf O O O O Hf O O O Hf Hf O O Hf Hf O O O O O O O O Hf O Hf O Hf Hf O Hf O Hf O Hf O Hf Hf O Hf O O Hf O Hf Hf O O Hf O Hf Cs Be O O O Cs O Be Cs Be Be O Cs O", "tags": "11101010001001110000010010011111101100010101111100010010000101001011001012222211221111222121212211221211112221111112122212222121211121212221121111111111111111", "positions_angstrom": [[4.945, 3.753, 10.202], [1.746, 8.096, 11.88], [10.287, 2.012, 10.999], [10.174, 3.996, 5.299], [5.958, 2.804, 11.155], [6.128, 1.006, 5.777], [2.232, 2.873, 9.895], [4.032, 7.667, 8.4], [0.287, 7.834, 7.615], [8.171, 8.088, 7.964], [7.642, 2.662, 11.369], [9.475, 1.37, 5.69], [5.433, 10.312, 6.671], [3.434, 4.007, 9.596], [9.698, 8.647, 9.964], [8.797, 0.026, 11.66], [9.619, 8.668, 8.365], [2.504, 10.096, 6.933], [2.319, 4.42, 5.678], [2.261, 8.677, 6.131], [0.765, 8.012, 6.07], [6.896, 6.94, 10.054], [1.303, 0.606, 6.56], [10.314, 9.224, 5.46], [1.562, 6.565, 12.385], [5.412, 8.695, 6.354], [7.575, 3.194, 5.601], [2.406, 5.263, 11.934], [4.533, 9.29, 12.077], [5.712, 1.427, 10.318], [6.822, 7.15, 11.665], [8.726, 1.479, 10.892], [10.35, 4.25, 9.861], [4.936, 7.294, 7.096], [5.295, 4.812, 13.163], [0.822, 3.244, 10.675], [6.409, 2.52, 7.903], [6.594, 1.3, 8.964], [6.242, 6.45, 7.543], [2.84, 5.315, 10.36], [8.523, 5.543, 8.523], [9.353, 8.992, 11.508], [10.264, 0.127, 6.344], [8.15, 1.165, 9.406], [1.36, 3.987, 12.04], [3.027, 8.777, 12.626], [6.497, 5.717, 12.408], [5.034, 0.04, 12.884], [9.132, 2.937, 6.008], [0.816, 5.0, 5.931], [6.099, 10.469, 8.154], [2.091, 8.04, 10.298], [6.217, 2.586, 6.278], [9.75, 4.507, 8.397], [5.602, 8.061, 12.178], [9.269, 3.171, 7.612], [0.504, 5.069, 7.529], [4.152, 6.164, 6.22], [0.719, 6.55, 5.367], [4.292, 9.428, 10.456], [3.755, 4.588, 6.45], [5.426, 4.857, 14.728], [2.544, 9.824, 8.525], [3.454, 4.271, 8.014], [0.327, 8.844, 12.228], [7.463, 6.754, 8.536], [6.178, 3.025, 16.744], [5.511, 3.257, 12.628], [3.888, 0.28, 6.53], [4.923, 3.544, 5.952], [3.285, 8.706, 9.42], [9.679, 10.195, 7.807], [0.313, 9.207, 18.404], [2.983, 2.457, 21.442], [0.257, 2.448, 21.636], [4.387, 7.698, 21.932], [3.015, 0.7, 23.393], [8.267, 0.7, 23.393], [0.423, 0.762, 17.224], [1.917, 10.383, 16.157], [0.251, 5.945, 21.641], [8.261, 4.199, 23.407], [2.099, 0.621, 18.672], [9.473, 7.741, 19.887], [3.604, 2.459, 17.616], [9.995, 6.3, 18.114], [9.634, 4.195, 21.932], [3.011, 4.197, 23.402], [0.576, 0.694, 23.451], [8.548, 2.811, 17.533], [2.974, 5.943, 21.444], [7.643, 5.454, 17.374], [8.224, 5.943, 21.446], [8.197, 6.079, 19.172], [8.234, 2.459, 21.446], [0.258, 9.443, 21.633], [3.75, 9.146, 17.848], [1.757, 7.337, 19.157], [1.725, 2.448, 23.024], [8.264, 7.696, 23.397], [2.681, 3.64, 15.216], [5.822, 7.703, 23.462], [5.541, 9.512, 19.016], [7.18, 1.174, 16.647], [4.37, 1.188, 15.181], [1.728, 4.59, 18.833], [4.387, 4.199, 21.931], [6.976, 2.451, 23.029], [5.504, 9.448, 21.64], [6.855, 4.022, 19.243], [7.096, 0.576, 19.082], [0.346, 4.587, 16.013], [9.346, 4.253, 19.759], [3.995, 4.137, 19.857], [4.33, 0.381, 19.828], [0.572, 7.696, 23.456], [4.3, 3.896, 16.263], [5.827, 0.699, 23.454], [9.639, 7.694, 21.929], [5.82, 4.199, 23.46], [8.818, 9.61, 19.099], [4.393, 0.701, 21.928], [3.012, 7.696, 23.399], [6.971, 5.948, 23.032], [5.508, 2.452, 21.639], [7.997, 2.438, 19.462], [5.5, 5.951, 21.645], [2.447, 9.25, 19.376], [2.982, 9.446, 21.443], [3.27, 5.902, 19.203], [10.384, 4.283, 17.882], [0.682, 2.474, 18.344], [1.724, 9.444, 23.024], [4.304, 7.796, 19.818], [8.234, 9.446, 21.444], [2.53, 2.695, 19.282], [0.57, 4.195, 23.458], [9.644, 0.695, 21.926], [6.974, 9.448, 23.026], [8.904, 0.039, 17.146], [0.409, 2.028, 15.684], [1.72, 5.943, 23.028], [7.181, 8.208, 18.832], [3.644, 0.517, 16.887], [6.337, 7.539, 15.871], [7.074, 4.025, 17.644], [8.252, 7.901, 12.062], [5.705, 10.372, 17.118], [9.541, 0.821, 19.844], [1.666, 7.234, 15.822], [3.792, 5.257, 12.734], [5.503, 0.756, 14.242], [2.032, 1.15, 13.488], [10.708, 7.532, 18.841], [1.204, 3.378, 15.594], [6.968, 0.91, 14.747], [8.538, 3.78, 14.45], [4.0, 5.542, 17.339]]}, "run_times": ["melt and quench of 2 cells with the learned potential PET-MAD, 64 runs (158 atoms): 2,095 to 4,221 s each on 4 vCPUs (AMD EPYC, Intel Xeon).", "r²SCAN relaxation, 125 runs (158 atoms): 93 to 1,151 s each on 16 vCPUs (AMD EPYC, Intel Xeon).", "HSE06 single point, 4 runs (158 atoms): 336 to 896 s each on 16 vCPUs (AMD EPYC, Intel Xeon)."]}